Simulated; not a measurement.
{"material": "amorphous Sn₅₂Ga₃₁W₁₇ oxide", "nominal_atomic_percent": {"Ga": 10.28, "O": 66.83, "Sn": 17.25, "W": 5.64}, "how_its_cells_were_made": "The learned potential PET-MAD-S 1.6 cooled 6 melts of about 99 atoms (starting temperature 3200 to 4000 K) at 71 to 87 K/ps, with its pressure corrected to DFT's, to 45% of their starting temperature, and then to 300 K in a few ps. VASP, in r²SCAN+rVV10 without spin, then relaxed each glass's atoms and volume at 0 K. Springs kept the hot anions from pairing. So fast a quench leaves more disorder than a real glass has, and the composition may really crystallise or unmix.", "cell": "Number 4 of 6. One cell's values scatter about the glass's.", "atoms_in_the_cell": {"Ga": 10, "O": 64, "Sn": 17, "W": 5}, "structure": {"method": "A learned potential's quench, last relaxed in r²SCAN+rVV10 by our DFT code.", "cubic_cell_side_angstrom": 10.552, "positions_angstrom": {"Ga": [[0.39, 7.17, 3.49], [8.59, 3.87, 2.17], [9.25, 0.19, 8.99], [4.08, 10.33, 3.71], [10.15, 8.19, 9.58], [4.69, 5.49, 7.56], [8.06, 6.24, 4.97], [3.44, 4.29, 3.12], [7.48, 3.54, 6.49], [8.16, 2.93, 9.87]], "O": [[9.77, 1.36, 4.22], [2.03, 2.58, 10.39], [10.33, 3.77, 3.1], [0.98, 7.03, 9.31], [8.3, 0.72, 7.25], [7.1, 5.2, 6.02], [7.2, 3.82, 3.28], [0.08, 0.19, 2.24], [7.02, 2.07, 5.46], [5.57, 0.85, 7.42], [7.05, 3.09, 8.28], [0.79, 7.69, 6.75], [3.06, 0.88, 4.92], [4.5, 3.14, 4.2], [4.75, 1.06, 2.49], [6.39, 9.04, 6.85], [2.36, 9.9, 3.04], [3.26, 8.53, 5.98], [7.4, 1.0, 2.37], [10.06, 8.69, 4.0], [2.07, 2.22, 2.52], [9.15, 9.01, 8.2], [5.19, 1.48, 10.3], [9.97, 5.99, 4.59], [8.0, 1.0, 10.06], [8.34, 7.52, 6.27], [3.03, 6.36, 7.78], [6.59, 8.93, 9.66], [1.14, 2.42, 5.62], [4.37, 3.64, 1.55], [8.95, 5.71, 1.79], [5.69, 0.24, 4.68], [0.46, 10.42, 5.88], [3.91, 8.66, 8.62], [8.18, 9.97, 5.1], [8.76, 7.52, 0.0], [2.01, 4.97, 2.0], [5.97, 6.42, 8.6], [0.57, 7.55, 1.69], [2.74, 8.24, 0.62], [4.35, 5.94, 3.14], [9.53, 3.78, 8.89], [0.77, 4.85, 7.13], [2.64, 0.19, 0.2], [4.57, 4.22, 9.23], [10.55, 1.36, 8.33], [3.12, 1.93, 7.82], [4.71, 8.56, 3.8], [4.7, 3.71, 6.8], [1.67, 9.68, 8.18], [3.99, 6.26, 0.12], [9.48, 2.9, 0.83], [7.15, 3.93, 0.48], [2.1, 7.06, 4.16], [9.33, 3.42, 6.1], [9.11, 6.34, 8.38], [0.76, 4.9, 10.36], [2.4, 4.4, 4.78], [10.54, 9.85, 10.27], [7.58, 7.13, 3.44], [5.15, 9.42, 1.22], [6.33, 6.62, 0.99], [4.74, 6.36, 5.81], [8.03, 9.14, 1.8]], "Sn": [[5.08, 2.46, 8.47], [1.98, 6.4, 0.57], [9.85, 8.79, 6.03], [1.37, 9.53, 1.28], [9.92, 1.52, 6.3], [1.85, 0.92, 9.01], [4.71, 8.16, 10.32], [5.42, 4.86, 0.33], [0.82, 3.39, 1.33], [3.59, 1.8, 1.04], [6.65, 10.54, 0.63], [0.36, 4.26, 5.01], [3.24, 2.73, 5.79], [8.87, 10.34, 3.21], [7.37, 7.73, 8.11], [6.16, 2.18, 3.6], [1.23, 0.83, 3.96]], "W": [[2.49, 8.1, 7.51], [10.49, 5.25, 8.64], [6.69, 0.12, 6.21], [3.89, 7.12, 4.44], [7.92, 7.17, 1.62]]}}, "density": {"method": "The volume that VASP's r²SCAN+rVV10 gave after the learned potential's quench.", "known_error": "It was 4% from the measured density (root mean square) in 45 oxide glasses and dense films.", "g_per_cm3": 6.58}, "thermal_conductivity": {"method": "Calculated by the harmonic theory of Allen and Feldman, in r²SCAN+rVV10 without spin, by our plane-wave PAW DFT code. That relaxed the cell's atoms again at its volume, to 0.003 eV/Å, and found its force constants by perturbation theory, at 500 eV and Γ. They were interpolated to 4×4×4 wavevectors, with the long-ranged forces of the Born charges. A mode's diffusivity sums its couplings to the others by the heat flux, and we gave that sum's delta function a Gaussian's standard deviation of 1.2 meV, which is four spacings of the lower half of the modes. The modes have Bose–Einstein statistics, and the structure is frozen at every temperature. Anharmonicity, the long free paths of sound waves, any electrons' heat and a film's interfaces are left out.", "known_error": "It usually reads low, and it failed its check on films. For about 55 bulk oxide glasses at room temperature, it gave a median 0.8 of the measured value, and 0.65 to 1.1 for eight in ten. About a quarter of those were measured as diffusivities, which we multiplied by our own heat capacities. For 19 oxide and nitride films the median was 0.8 too, but that range was 0.5 to 1.6, and it predicted the changes between one laboratory's films no better than assuming none. In–Zn and In–Ga–Zn oxides read 0.45 to 0.75, and no oxide of Hf or Zr could be checked. Other temperatures are nearly unchecked, and the cold values can be much lower still, as Si₃N₄'s was at 100 K.", "at_300_k_w_per_m_k": 0.769, "along_x_y_and_z_at_300_k_w_per_m_k": [0.791, 0.758, 0.756], "by_temperature_w_per_m_k": {"100 K": 0.412, "150 K": 0.553, "200 K": 0.651, "250 K": 0.719, "300 K": 0.769, "400 K": 0.83, "500 K": 0.865, "600 K": 0.886}}, "dielectric_response": {"method": "Perturbation theory in r²SCAN+rVV10 by our DFT code, on a shifted 2×2×2 mesh, with the ions' part from the harmonic modes at Γ. One soft mode can dominate that part in a cell.", "known_error": "These weren't themselves checked against measurements. In 356 oxide cells both constants were a median 2% above those of a method in VASP, whose static constant erred by about 25% against measured oxides. That one was 1.6 to 1.8 times too high for five of nine films with much La or Zr, and only 0.4 to 0.6 of the four highest measured constants, those of Nb₂O₅, SrTa₂O₆, LaLuO₃ and a bismuth borate.", "electronic_dielectric_constant": 4.23, "static_dielectric_constant": 14.3, "mean_born_charges_e": {"Ga": 3.31, "O": -2.09, "Sn": 4.28, "W": 5.63}}, "run_times": ["r²SCAN+rVV10 relaxation, perturbation theory with a field and Allen–Feldman sums in our DFT code (96 atoms): 496 s on 16 vCPUs (AMD EPYC)."]}